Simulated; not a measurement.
{"formula": "Cs6H3IBr2", "space_group": "C2/m", "property": "relaxed structure and formation energy", "method": {"name": "r²SCAN+rVV10", "program": "dft"}, "notes": ["A learned potential took the relaxation's first steps, and DFT finished it. No distortion of lower symmetry was looked for, except any that an order of spins or orbitals brings, so the crystal may be unstable against one.", "The values with spin–orbit coupling rest on a further run, with no atom moved. All the others leave it out.", "The hull is built from a list of measured and predicted phases of these elements, in the same method. Most of those were relaxed by a learned potential and then loosely by DFT, which in a few left the potential's cell as it was.", "The formation energy leaves out zero-point energy, which matters with so much hydrogen.", "A label such as Cs1 counts that element's sites, in the structure's order.", "The formation energy is relative to bcc Cs, H₂ molecules, solid I₂ and solid Br₂.", "Our list of phases has no other structure of this formula, so none was compared.", "The gap in r²SCAN+rVV10 is typically 20 to 30% too narrow, by our tests."], "values": {"formation_energy_eV_per_atom": -1.089, "energy_above_hull_meV_per_atom": 49, "cohesive_energy_eV_per_atom": 2.43, "band_gap_eV": 3.32, "gap_is_direct": false, "least_direct_gap_eV": 3.38, "density_g_per_cm3": 3.73, "volume_Å3_per_atom": 40.31, "magnetic_order": "none", "formation_energy_with_spin_orbit_eV_per_atom": -1.086, "band_gap_with_spin_orbit_eV": 3.31, "least_direct_gap_with_spin_orbit_eV": 3.38, "dimensions_of_bonding": 3, "is_polar": false, "nearest_neighbours_Å": {"Cs–H": 3.17, "Cs–Br": 3.58, "Cs–I": 3.7}, "neighbours": {"Cs1": "3 H (2 at 3.27 and 1 at 3.29 Å) and 3 Br at 3.58 Å [CsH₃Br₃ octahedron, uneven bonds, angles 85 to 95°]", "Cs2": "3 H (1 at 3.18 and 2 at 3.32 Å), 2 Br at 3.60 Å and 1 I at 3.70 Å [CsH₃Br₂I octahedron, uneven bonds, angles 83 to 97°]", "Cs3": "3 H (2 at 3.17 and 1 at 3.27 Å), 1 Br at 3.62 Å and 2 I at 3.72 Å [CsH₃BrI₂ octahedron, uneven bonds, angles 81 to 99°]", "H1": "6 Cs (4 at 3.17 and 2 at 3.29 Å)", "H2": "6 Cs (1 at 3.18, 3 at 3.27 and 2 at 3.32 Å)", "I": "6 Cs (2 at 3.70 and 4 at 3.72 Å)", "Br": "6 Cs (3 at 3.58, 2 at 3.60 and 1 at 3.62 Å)"}, "lowest_mixture_of_other_formulas": [{"formula": "CsH", "space_group": "Pm-3m", "share_of_atoms": 0.5, "formation_energy_eV_per_atom": -0.3, "structure_is_from": "the Materials Project"}, {"formula": "CsBr", "space_group": "Pm-3m", "share_of_atoms": 0.333, "formation_energy_eV_per_atom": -2.06, "structure_is_from": "the Materials Project"}, {"formula": "CsI", "space_group": "Pm-3m", "share_of_atoms": 0.167, "formation_energy_eV_per_atom": -1.802, "structure_is_from": "the Materials Project"}], "energy_above_that_mixture_meV_per_atom": 49}, "structure": {"cell": {"a": 21.213, "b": 4.82, "c": 9.76, "beta": 104.16}, "sites": [["Cs", "4i", 0.1596, 0, 0.1006], ["Cs", "4i", 0.1794, 0, 0.5681], ["Cs", "4i", 0.4919, 0, 0.7851], ["H", "2a", 0, 0, 0], ["H", "4i", 0.3337, 0, 0.6705], ["I", "2c", 0, 0, 0.5], ["Br", "4i", 0.3334, 0, 0.1666]], "relaxed_in": "r²SCAN+rVV10", "before_relaxation": {"source": "a calculated one from the Alexandria database", "space_group": "C2/m", "cell": {"a": 21.726, "b": 4.928, "c": 9.999, "beta": 104.28}, "sites": [["Cs", "4i", 0.1611, 0, 0.098], ["Cs", "4i", 0.1778, 0, 0.5714], ["Cs", "4i", 0.4924, 0, 0.7809], ["H", "2a", 0, 0, 0], ["H", "4i", 0.332, 0, 0.6708], ["I", "2c", 0, 0, 0.5], ["Br", "4i", 0.3335, 0, 0.1662]]}}, "notes_on_the_results": {"notes": ["The CsH in the mixture lies 7 meV per atom below a measured form, which is in space group Fm-3m (COD 9008622).", "No moments survive from a start with parallel spins.", "The band gap is indirect, from the zone-boundary point k = (0.5, 0.5, −0.5) to the zone-boundary point k = (1, 0, −0.5). The least direct gap lies at the zone-boundary point k = (1, 0, −0.5). Here k is in the reciprocal axes of the conventional cell."], "on_the_method": {"known_error": "On compounds with a large volume per atom in our tests, it missed measured formation enthalpies by 0.06 eV per atom and volumes by 1.7% on average. Its competing phases and elements may have used any of our builds. Put on one zero, their energies agreed within 0.13 meV per atom in nine of ten, but about one magnetic run in fifty ended in another state."}}, "run_times": {"relaxation_and_ground_state": ["The learned potential PET-MAD, first guess at the structure, which DFT may not use (12 atoms): 8 s on 4 vCPUs (AMD EPYC).", "r²SCAN+rVV10 single point, 2 runs (12 atoms): 9 s (15 k-points) and 25 s (25 k-points, spin-polarised) on 4 vCPUs (Intel Xeon).", "r²SCAN+rVV10 relaxation, 2 runs (12 atoms): 11 s (25 k-points, 7 steps) and 38 s (96 k-points, 2 steps) on 16 vCPUs (Intel Xeon).", "r²SCAN+rVV10 single point with band energies, 2 runs (12 atoms, 24 k-points): 8 s (bands at 55 k-points) and 14 s (bands at 75 k-points) on 16 vCPUs (Intel Xeon).", "r²SCAN+rVV10 single point with band energies (12 atoms, 24 k-points, bands at 11 k-points): 13 s on 4 vCPUs (Intel Xeon).", "r²SCAN+rVV10+SOC single point with band energies (12 atoms, 15 k-points, bands at 10 k-points): 8 s on 16 vCPUs (Intel Xeon).", "Together these used 25 vCPU-minutes."]}}